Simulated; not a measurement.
{"formula": "Sr2Cu2ZnO2Se2", "space_group": "I4/mmm", "property": "band gap under pressure", "method": {"name": "r²SCAN, from cells of slightly less and more volume with the shape and atoms relaxed, at 0 K", "program": "dft", "known_error": "In our tests of r²SCAN on nine mostly stiff crystals without moments, the gap's dE/d ln V was on average 1.0 eV from the measured one and its dE/dP 7 meV per GPa, though a soft crystal's error per GPa can be many times that."}, "notes": ["The remaining notes are on the crystal's structure and ground state.", "r²SCAN binds monovalent Cu in oxides too weakly against divalent Cu and the metal, by about 0.1 eV for each Cu atom in our test against measurement. So it makes Cu₂O unstable against CuO and Cu, though the real one is stable.", "r²SCAN puts Cu's and Ag's filled d levels too high, so such a compound's gap is typically 0.6 to 1.1 eV too narrow, and can close."], "values": {"gap_slope_with_pressure_meV_per_GPa": 86.1, "gap_slope_with_log_volume_eV": -6.66, "least_direct_gap_slope_with_log_volume_eV": -6.66, "hydrostatic_bulk_modulus_GPa": 77.4}, "structure": {"cell": {"a": 4.051, "c": 18.444}, "sites": [["Sr", "4e", 0, 0, 0.4121], ["Cu", "4d", 0, 0.5, 0.25], ["Zn", "2a", 0, 0, 0], ["O", "4c", 0, 0.5, 0], ["Se", "4e", 0, 0, 0.1699]], "relaxed_in": "r²SCAN", "starting_structure": "a calculated one from the Alexandria database"}, "ground_state": {"method": "r²SCAN", "program": "dft", "energy_above_hull_meV_per_atom": 20, "band_gap_eV": 1.15, "magnetic_order": "none"}, "notes_on_the_results": {"notes": ["With 2% less and more volume (steps of 0.02 in ln V), and the shape and atoms relaxed, the pressure changes by +1.62 and −1.48 GPa, which is a bulk modulus of 77.4 GPa. Each 1% of volume changes a by 0.21% and c by 0.58%.", "The r²SCAN gap changes by +133 meV when squeezed and by −134 meV when stretched, so dE/d ln V is −6.66 eV and dE/dP is 86.1 meV per GPa.", "The gap stays direct, so the least direct gap has nearly the same slope."]}, "run_times": {"this_property": ["r²SCAN relaxation in a fixed cell, 5 runs (9 atoms, 243 k-points): from 10 s (1 step) to 20 s (4 steps) on 4 vCPUs (AMD EPYC), summing to 75 s.", "r²SCAN single point with band energies, 3 runs (9 atoms, 64 k-points, bands at 39 k-points): 10 to 11 s each on 4 vCPUs (AMD EPYC), summing to 32 s.", "Together these used 7.1 vCPU-minutes."]}}